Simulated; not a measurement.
{"formula": "Ba2AgAu3Al4", "space_group": "P-4m2", "property": "orbital make-up of the electronic states", "method": {"name": "r²SCAN, with Löwdin's projections of the states", "program": "our DFT code", "known_error": "In our tests on 61 crystals, our DFT code and VASP agreed within 0.05 eV on a centre and 1 point on a share nine times in ten, but another choice of orbitals often changes a share by 10 to 60% of itself, and typically moves a centre by 0.1 eV, or by 0.3 for an early metal's d and 0.7 for a metal's p."}, "notes": ["Our DFT code projects the states on free atoms' orbitals, made orthogonal by Löwdin's method, and our own script averages over energy, so counts and shares are approximate.", "A shell's centre is the mean energy of the middle 80% of its filled states, over all its element's atoms, and its marks are the means around their 10% and 90% points. Its count includes its share of the bonds, so a formally empty shell has one too.", "Energies are from the Fermi level, and states are counted down to −12 eV, or −17 for Ba 5p and Al 3p. A shell may have gaps between its marks, so its centre is a mean and needn't be a level. Weight in a distant band can pull a mark far out, and the centre too.", "Densities of states are of both spins, and are converged to about 5%, except beside narrow peaks and in dips. Those at the Fermi level are averaged over about 0.1 eV, so beside a steep edge they take in its tail.", "The rest of the states lies in shells that aren't named, such as most elements' outer s, or in no orbital, as between the atoms. Most metals' empty p shells aren't projected on, so their neighbours' counts and shares take in part of that weight.", "The empty d shell of Ba is projected on for the shares, and not for the counts.", "The d shell of Ba is wide enough to take in part of the neighbours' states, so its weight at the Fermi level can be too high.", "These states are calculated without spin–orbit coupling, which would split Au 5d and Ba 5p."], "structure": {"cell": {"a": 4.646, "c": 10.575}, "sites": [["Ba", "2g", 0, 0.5, 0.2501], ["Ag", "1a", 0, 0, 0], ["Au", "1b", 0.5, 0.5, 0], ["Au", "2g", 0, 0.5, 0.6236], ["Al", "1c", 0.5, 0.5, 0.5], ["Al", "1d", 0, 0, 0.5], ["Al", "2g", 0, 0.5, 0.8775]], "relaxed_in": "r²SCAN", "starting_structure": "a calculated one from the Alexandria database"}, "values": {"filled_shells": {"Ba 5p": {"electrons_per_atom": 6.0, "centre_eV": -13.35, "lower_mark_eV": -13.5, "upper_mark_eV": -12.2}, "Ag 4d": {"electrons_per_atom": 9.8, "centre_eV": -5.41, "lower_mark_eV": -6.3, "upper_mark_eV": -4.6}, "Au 5d": {"electrons_per_atom": 9.6, "centre_eV": -5.11, "lower_mark_eV": -6.0, "upper_mark_eV": -4.2}, "Al 3p": {"electrons_per_atom": 2.5, "centre_eV": -2.68, "lower_mark_eV": -7.1, "upper_mark_eV": -0.2}}, "states_at_the_fermi_level_per_eV_per_atom": 0.58, "mean_states_per_eV_per_atom_in_ranges_from_the_fermi_level": {"−1.5 to 0 eV": 0.46, "−0.3 to 0 eV": 0.62, "0 to 0.3 eV": 0.52, "0 to 1.5 eV": 0.41}, "shares_at_the_fermi_level_percent": {"Al 3p": 54, "Ba 5d": 26, "Au 5d": 5, "Ag 4d": 1, "the rest": 13}, "states_at_the_fermi_level_per_eV_per_atom_of_its_element": {"Ba 5d": 0.76, "Ag 4d": 0.073, "Au 5d": 0.091, "Al 3p": 0.79}}, "ground_state": {"method": "r²SCAN", "program": "our DFT code", "energy_above_hull_meV_per_atom": 51, "magnetic_order": "none"}, "notes_on_the_results": {"notes": ["Within 1.5 eV of the Fermi level the density of states, per eV and atom and averaged over about 0.1 eV, is highest (0.65) at −0.15 eV. It stays above half of that from −1.28 to +1.18 eV. Within 1.5 eV of the Fermi level it is lowest (0.29) at +1.35 eV."]}, "run_times": {"this_property": ["Our DFT code, r²SCAN single point with density of states, 2 runs (10 atoms, 256 k-points, 1,372-point k-mesh for the density of states): 33 to 34 s each on 16 vCPUs (AMD EPYC).", "Of these, the runs added for the analysis of the shells (methods run: r²SCAN) used 8.8 vCPU-minutes.", "Of these, the runs added for the analysis of the Fermi level (methods run: r²SCAN) used 9.1 vCPU-minutes.", "A calculation may also rest on runs that weren't added for it."]}}